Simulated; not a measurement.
{"formula": "CaGa2O4", "space_group": "Pna2_1", "property": "doping limits", "method": {"name": "r²SCAN supercells of the charged native defects, at one k-point, corrected for their size, and set against HSE06's band edges", "program": "VASP 6.6.1, with our DFT code for the band edges and the permittivity, and pydefect 0.10.1 for the correction", "known_error": "Where two crystals' limits differed by 0.75 eV or more, the one with the lower value had reached the higher measured carrier density in 26 of 26 p-type pairs, mostly against three oxides, and 36 of 47 n-type ones, and in wide gaps the limits can be too hopeful by 0.7 eV or more."}, "notes": ["The limits are from vacancies of Ca, Ga and O; interstitial Ca, Ga and O; the antisites O on Ca, O on Ga, Ca on O, Ga on O, Ga on Ca and Ca on Ga. Of the sites of Ga and O, only three each were calculated. Net charges are in brackets, with any spin. With its electrons paired, each is taken at its usual charges, or, if it has none, at growing charges of both signs, up to one that is too great for it, and beyond 4 only as far as its ions' full charges lead. Unpaired electrons are tried where one of those states has a level for them. A listed state needn't be the defect's stable one anywhere in the gap, and at a high charge may include carriers that the host traps beside it. The supercell has 112 atoms, and its images lie 12.0 Å apart. There, at one mean-value k-point, away from Γ, VASP relaxed 143 defect structures with PBEsol, and then, with r²SCAN, each defect's best at each charge that it held. A relaxation stops, often at its first step in the second functional, once it is predicted to gain under 4 meV more in the first or 8 meV in the second, and that gain is counted. One that runs out of steps may have up to 50 meV left. The size correction (after Kumagai and Oba) uses a static permittivity of 10.7 to 12.6 by axis.", "A limit is the Fermi level at which the first of these native defects costs nothing, and says nothing of whether a dopant dissolves or is shallow.", "The remaining notes are on the crystal's structure and ground state.", "The gap in r²SCAN is typically 20 to 30% too narrow, by our tests."], "caution": "Some of these results are doubtful; see the notes after them.", "structure": {"cell": {"a": 10.329, "b": 7.727, "c": 9.133}, "sites": [["Ca", "4a", 0.1144, 0.0027, 0], ["Ca", "4a", 0.1796, 0.4933, 0.0482], ["Ga", "4a", 0.094, 0.6853, 0.6717], ["Ga", "4a", 0.1166, 0.2838, 0.6729], ["Ga", "4a", 0.129, 0.6917, 0.3448], ["Ga", "4a", 0.1517, 0.2399, 0.3458], ["O", "4a", 0.0314, 0.4764, 0.6081], ["O", "4a", 0.0423, 0.2404, 0.8529], ["O", "4a", 0.047, 0.1729, 0.1944], ["O", "4a", 0.0921, 0.1338, 0.5157], ["O", "4a", 0.1798, 0.6578, 0.8443], ["O", "4a", 0.1974, 0.4706, 0.3193], ["O", "4a", 0.2058, 0.7455, 0.5223], ["O", "4a", 0.2037, 0.7946, 0.1789]], "relaxed_in": "r²SCAN", "starting_structure": "a measured one from the Crystallography Open Database"}, "values": {"host_band_gap_eV": 4.87, "p_type_limit_above_valence_band_eV": 1.28, "n_type_limit_below_conduction_band_eV": -0.16, "growth_for_these_limits": "the best for each doping"}, "ground_state": {"method": "r²SCAN", "program": "our DFT code", "energy_above_hull_meV_per_atom": 0, "magnetic_order": "none"}, "notes_on_the_results": {"notes": ["Aligned by the mean electrostatic potential, HSE06's valence-band top lies 0.78 eV below r²SCAN's, and its conduction-band bottom 0.34 eV above r²SCAN's, whose gap is 3.75 eV with the supercell's settings. The chemical potentials are bounded by the crystal's competing phases, calculated in our DFT code with r²SCAN at 0 K, and by O₂ at 1000 K and 1 bar, with free energies from CODATA and the NIST-JANAF tables. Any lower form of its own formula is ignored.", "p-type limit: 1.28 eV, counted from the valence-band top into the gap. With the Fermi level there, the O vacancy (2+) and Ca on O (4+) cost nothing. This is in the growth that favours p-type doping most, with chemical potentials, counted from the elements at 0 K, of −5.61 eV for Ca, −3.60 eV for Ga and −1.10 eV for O, in equilibrium with O₂ gas at 1000 K and 1 bar.", "In that growth, with the Fermi level at the valence-band top, the formation energies, in the order in which the donors would pin it, are −2.57 eV for the O vacancy (2+), −5.13 eV for Ca on O (4+), −3.63 eV for interstitial Ga (3+), −5.91 eV for Ga on O (5+), −1.02 eV for Ga on Ca (+), −2.02 eV for interstitial Ca (2+), −3.05 eV for Ga on O (4+, spin 1/2), −1.10 eV for Ca on O (3+, spin 1/2), −0.99 eV for Ga on O (3+), 0.60 eV for interstitial Ga (2+, spin 1/2), 0.63 eV for Ca on O (2+), 0.86 eV for the O vacancy (+, spin 1/2), 3.45 eV for O on Ca (3+, spin 1/2), 3.45 eV for O on Ga (3+), 2.85 eV for Ga on O (2+, spin 1/2), 3.70 eV for O on Ca (2+, spin 1), 4.00 eV for O on Ga (2+, spin 1/2), 3.01 eV for interstitial Ga (+), 4.60 eV for O on Ca (+, spin 1/2), 4.66 eV for O on Ga (+, spin 1) and 5.47 eV for Ga on O (+). Around the O vacancy (2+), its 2 nearest Ga (at first 1.86 Å away) move by 0.2 to 0.8 Å outwards.", "n-type limit: −0.16 eV, counted from the conduction-band bottom into the gap, and so inside the band. Only with the Fermi level there would interstitial O (2−) cost nothing. In a gap this wide, the error in that edge leaves it open whether n-type doping is hindered. This is in the growth that favours n-type doping most, with chemical potentials, counted from the elements at 0 K, of −3.25 eV for Ca, −0.09 eV for Ga and −3.44 eV for O, in equilibrium with solid Ca₃Ga₄O₉ from the Materials Project and solid GaO from our own calculations. The limit depends on how stable solid GaO really is, for which only a predicted structure was used.", "In that growth, with the Fermi level at the conduction-band bottom, the formation energies, in the order in which the acceptors would pin it, are 0.31 eV for interstitial O (2−), 1.14 eV for the Ga vacancy (3−), 0.77 eV for the Ca vacancy (2−), 2.48 eV for O on Ga (5−), 0.60 eV for Ca on Ga (−), 2.66 eV for O on Ca (4−), 4.00 eV for O on Ga (4−, spin 1/2), 1.26 eV for Ga on Ca (−), 4.26 eV for Ga on O (3−), 4.71 eV for O on Ca (3−, spin 1/2), 3.54 eV for the Ga vacancy (2−, spin 1/2), 5.43 eV for O on Ga (3−), 3.73 eV for Ga on O (2−, spin 1/2), 2.36 eV for interstitial O (−, spin 1/2), 5.69 eV for O on Ca (2−), 6.85 eV for O on Ga (2−, spin 1/2), 3.70 eV for Ga on O (−), 4.84 eV for the Ca vacancy (−, spin 1/2), 8.18 eV for O on Ca (−, spin 1/2) and 9.13 eV for O on Ga (−). Where a defect costs more at a greater charge, by these energies it never takes that charge with the Fermi level in the gap. Interstitial O (2−) has 2 Ga at 1.95 to 1.99 Å and 2 Ca at 2.33 to 2.48 Å, and one O atom has moved 1.2 Å away from it.", "HSE06 often falls short in a gap this wide. DD-RSH-CAM, a hybrid whose exact exchange follows the crystal's screening in r²SCAN, puts the band edges 6.7 eV apart, by our DFT code and without spin–orbit coupling. In oxides that is often 0.5 eV or more too wide. With its edges in place of HSE06's, the same defects would give a p-type limit of 2.68 eV and an n-type limit of 0.33 eV. In our tests on four oxides and nitrides, published n-type limits lay within about 0.2 eV of DD-RSH-CAM's, and three p-type ones between the two hybrids'.", "O on Ca (4+) is left out, since it doesn't hold that charge here, and takes electrons from the valence band or from distant atoms. Ca on O (2−) and Ca on O (−) are left out, since each doesn't hold that charge here, and gives electrons to the conduction band or to distant atoms. Whether a defect holds a charge was tested only in PBEsol or r²SCAN, so a state that is left out might be held with the Fermi level between r²SCAN's band edge and HSE06's. The n-type limit lies beyond r²SCAN's own band edge, so such a state could pin the Fermi level sooner. A hole or an electron in a wide orbital that is made of a band's own states is taken to move with that band's edge from r²SCAN to HSE06. The formation energies above include that change, which is 0.34 eV for interstitial Ga (2+, spin 1/2) and 0.78 eV for the Ca vacancy (−, spin 1/2)."]}, "run_times": {"this_property": ["Our DFT code, r²SCAN single point (56 atoms, 3×3×3 k-mesh): 32 s on 4 vCPUs (AMD EPYC 9R05).", "Our DFT code, HSE06 single point (56 atoms, 8 k-points): 94 s on 32 vCPUs (AMD EPYC).", "Our DFT code, r²SCAN single point with band energies (56 atoms, 36 k-points, bands at 4 k-points): 30 s on 16 vCPUs (Intel Xeon).", "Our DFT code, r²SCAN DFPT Γ-point phonons, permittivity and Born charges with their ground state (56 atoms, 3×3×3 k-mesh, further k-points of its own for the field's response): 15 min on 16 vCPUs (Intel Xeon).", "pydefect, finite-size charge corrections, 186 runs: 2 to 4 s each on 4 vCPUs, summing to 8.5 min.", "Our DFT code, r²SCAN DFPT permittivity and Born charges with their ground state (56 atoms, 3×3×3 k-mesh, further k-points of its own for the field's response): 88 s on 16 vCPUs (AMD EPYC).", "Our DFT code, RPA@r²SCAN dielectric matrix at one q-point with its ground state (56 atoms, 1 k-point, 3,041 empty bands, 100 eV screening cutoff): 2.8 min on 16 vCPUs (AMD EPYC).", "Our DFT code, DD-RSH-CAM single point (56 atoms, 8 k-points): 4.6 min on 32 vCPUs (AMD EPYC).", "Its runs, timed or not, include those on the perfect crystal, and any on an element, but not those behind its hull of competing phases."]}}